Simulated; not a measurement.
{"formula": "Ba2HgS5", "space_group": "Pnma", "property": "the gap and the moments in a hybrid functional", "method": {"name": "a hybrid functional, starting from the crystal as relaxed in r²SCAN+rVV10", "program": "dft", "settings": {"hybrid": "r2SCANh"}, "run_in": "r²SCANh", "as_run": ["The DFT code calculated the crystal as relaxed in r²SCAN+rVV10, with no atom moved, in r²SCANh, which has 10% exact exchange at every range, with the rest of exchange and correlation from r²SCAN."], "in_general": "Bands and any moments are made self-consistent in the hybrid from the ground state's magnetic order, with atoms held and without spin–orbit coupling. The less a crystal screens, the more exact exchange it needs. In our tests against 125 nonmagnetic solids' measured gaps, HSE06 was mostly nearer where PBE0 gave under 5 eV, which averaged 0.5 too wide. PBE0 was nearer above. Beyond 6.5 eV both fell short. The DFT code gives the levels and the moments, and our own scripts find the band edges among them."}, "notes": ["The DFT code calculated the crystal as relaxed in r²SCAN+rVV10, with no atom moved, in r²SCANh, which has 10% exact exchange at every range, with the rest of exchange and correlation from r²SCAN."], "values": {"band_gap_by_r²SCANh_in_eV": 2.57}, "structure": {"cell": {"a": 12.203, "b": 8.611, "c": 8.334}, "sites": [["Ba", "8d", 0.1878, 0.0067, 0.1431], ["Hg", "4c", 0.4915, 0.25, 0.9845], ["S", "4c", 0.1771, 0.25, 0.4448], ["S", "4c", 0.3056, 0.25, 0.9097], ["S", "4c", 0.4725, 0.25, 0.4296], ["S", "8d", 0.068, 0.5499, 0.8024]], "relaxed_in": "r²SCAN+rVV10", "starting_structure": "a measured one from the Crystallography Open Database"}, "notes_on_the_results": {"notes": ["Band gap (r²SCANh): 2.57 eV, direct, at a point near k = (0, 0, 0.4). r²SCAN+rVV10's own gap is 1.90 eV, and direct. Here k is in the reciprocal axes of the conventional cell."]}, "run_times": {"this_calculation": ["r²SCANh single point with band energies (32 atoms, 12 k-points, bands at 7 k-points): 61 s on 32 vCPUs (AMD EPYC)."]}}